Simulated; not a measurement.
{"formula": "V6Si5", "space_group": "Ibam", "property": "electric field gradients and quadrupole couplings", "method": {"name": "r²SCAN", "program": "dft", "known_error": "In our tests on 74 crystals, none a known magnet or with a U, 83 quadrupole couplings lay typically 10% from the measured ones, but small ones can be far off, and in four salts with nearly degenerate d orbitals Fe's Mössbauer splittings were mostly 1.6 to 3 times too large."}, "notes": ["The gradients are for atoms at rest. Vzz is the tensor's principal value of largest size. A coupling is the size of eQVzz/h, for the isotope's tabulated quadrupole moment Q (Stone, IAEA, INDC(NDS)-0833, 2021). A site's number counts its element's sites in the structure's order.", "The gradients are those of the magnetic state, whose order, uneven filling of the orbitals or slight distortion can give a site a gradient or an asymmetry that the structure's symmetry forbids. Where it makes a site's atoms differ, the largest is given. An NQR line leaves out the hyperfine field of that order, which would split it.", "The remaining notes are on the crystal's structure and ground state.", "r²SCAN can give a metal moments that are too large, or that the real one lacks, and can choose the wrong order."], "caution": "Some of these results are doubtful; see the notes after them.", "values": {"sites": {"V1": {"Vzz_1e21_V_per_m2": -4.62, "asymmetry": 0.76, "Vzz_axis": "towards a neighbouring V", "isotope": "51V", "quadrupole_coupling_size_MHz": 5.81, "highest_NQR_line_MHz": 1.17}, "V2": {"Vzz_1e21_V_per_m2": 1.64, "asymmetry": 0.16, "Vzz_axis": "towards a neighbouring Si", "isotope": "51V", "quadrupole_coupling_size_MHz": 2.06, "highest_NQR_line_MHz": 0.44}, "V3": {"Vzz_1e21_V_per_m2": -3.64, "asymmetry": 0.55, "Vzz_axis": "at 36° to its shortest bond (to Si)", "isotope": "51V", "quadrupole_coupling_size_MHz": 4.57, "highest_NQR_line_MHz": 0.949}, "Si1": {"Vzz_1e21_V_per_m2": -3.27, "asymmetry": 0.46}, "Si2": {"Vzz_1e21_V_per_m2": -4.47, "asymmetry": 0.56}, "Si3": {"Vzz_1e21_V_per_m2": -4.51, "asymmetry": 0.6}}}, "structure": {"cell": {"a": 7.461, "b": 15.864, "c": 4.806}, "sites": [["V", "8g", 0, 0.3107, 0.25], ["V", "8j", 0.1161, 0.1429, 0], ["V", "8j", 0.2466, 0.4349, 0], ["Si", "4a", 0, 0, 0.25], ["Si", "8j", 0.0898, 0.5635, 0], ["Si", "8j", 0.2013, 0.7862, 0]], "relaxed_in": "r²SCAN", "starting_structure": "a measured one from the Crystallography Open Database"}, "ground_state": {"method": "r²SCAN", "program": "dft", "energy_above_hull_meV_per_atom": 6, "magnetic_order": "ferrimagnetic"}, "notes_on_the_results": {"notes": ["By Löwdin's projections, V1's d orbitals hold 4.14 electrons, and dxy + dx²−y² − (dxz + dyz)/2 − dz² is −0.12, with z along the axis of Vzz; V2's d orbitals hold 4.00 electrons, and dxy + dx²−y² − (dxz + dyz)/2 − dz² is +0.05, with z along the axis of Vzz; V3's d orbitals hold 4.17 electrons, and dxy + dx²−y² − (dxz + dyz)/2 − dz² is −0.17, with z along the axis of Vzz. These counts move charge from anions to cations, so they compare only between sites with like neighbours, and to about 0.03 electron. A positive imbalance makes Vzz more positive, but uneven p orbitals, which aren't counted, often outweigh it.", "At Si1, Si2 and Si3, a coarser mesh of k-points may change the gradient by up to a quarter, or by 0.04 × 10²¹ V/m² where it is small."]}, "run_times": {"this_property": ["r²SCAN single point with electric field gradients, 2 runs (22 atoms, spin-polarised): 1.9 min (320 k-points) and 2.6 min (648 k-points) on 16 vCPUs (AMD EPYC).", "r²SCAN single point (22 atoms, 320 k-points, spin-polarised): 91 s on 16 vCPUs (Intel Xeon).", "Together these used 97 vCPU-minutes."]}}